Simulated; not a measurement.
{"material": "amorphous SiO₂/largely crystalline HfO₂ with an oxide layer of Ge", "family": "dipole layers between amorphous silica and largely crystalline hafnia", "design": {"dopant": "Ge", "codopant": null, "share": 50}, "added_cations_1e14_per_cm2": {"Ge": 7.26}, "method": "Learned potentials made this structure. NEP89 quenched the two films, and PET-MAD relaxed them, and then, with every mass set to 25 u, melted the middle of the stack at 5000 K, held it at 3200 K for 4.5 ps, cooled it to 1400 K in 9 ps and then to 100 K, and relaxed it. r²SCAN at 500 eV (PAW, Γ point, dipole correction) then relaxed it for up to 12 steps, towards 0.12 eV/Å. Atoms tagged 0 stayed where the potentials put them, and those tagged 2 moved as one body. The undoped stacks' and crystalline oxides' values were calculated beforehand in the DFT code, with the same PAW files. A threshold shift is the vacuum step of a blank, which is the same stack with a layer of HfO₂, less this stack's.", "check_against_measurements": "This method missed its check: for six elements, differences between mean shifts were 0.32 V off, where 0.25 was allowed and predicting no change gives 0.44. That supports a large change's direction, and not its size. The other quantities are unchecked. No measured shift was compared for Ge.", "limits": "There is no silicon channel, gate metal or fixed charge, and the layer was put at the interface by hand. The potentials have no explicit long-range electrostatics. PET-MAD's energies favour large dipoles more than r²SCAN's do, so it probably exaggerates differences between layers. The slab's free faces can set its gap. The melt's height is fixed by an assumed volume for each oxide, which the added thickness mostly repeats.", "note": "This is one small glass. Its step scatters from glass to glass by 0.6 to 1.2 V, depending on the layer, so only the mean of many is a prediction. A state's shares are as the DFT code divides it among the atoms, and another division would give other shares.", "zero_of_the_shifts": "The blank only adds HfO₂ to HfO₂, which should shift nothing, yet its vacuum step lies 0.26 ± 0.05 V from that of the stack with no layer, for an unknown cause. So the zero of these shifts is unsure by about that much, and those from the blank were mostly more negative than the measured ones.", "threshold_shift_of_all_cells_V": {"mean": 0.011, "standard_error": 0.078, "cells": 122, "mean_from_the_stack_with_no_layer": 0.277}, "r2SCAN": {"vacuum_step_hafnia_less_silica_eV": -2.192, "slab_gap_eV": 3.75, "highest_filled_state_shares": {"Si": 0.01, "O": 0.95, "Hf": 0.02, "Ge": 0.02}, "lowest_empty_state_shares": {"Si": 0.02, "O": 0.55, "Hf": 0.19, "Ge": 0.23}, "threshold_shift_V": 0.498, "largest_force_left_eV_per_angstrom": 0.102, "dopants": {"Ge": {"effective_coordination_number": 4.41, "oxygen_bond_angstrom": 1.801, "share_of_its_oxygens_on_Si": 0.39, "share_of_its_oxygens_on_Hf": 0.43}}, "Si_O_Si_bridges": 41, "oxygens_on_one_Si": 14, "O_O_bonds": 0}, "structure_from_the_learned_potentials": {"cell_angstrom": [10.5, 10.5, 29.0], "elements": "Si O O O O O Si O O O O O Si Si O Si O O O Si O O O Si O Si Si Si O O Si Si O Si Si Si O O O Si Si O Si O O Si O O O O O Si O Si O O O O Si O Si O Si O O O O O O O O O O O O O O O Hf Hf O O O O O Hf Hf Hf Hf O O O O O O O Hf O Hf Hf O Hf O Hf Hf O O O O O Hf O O O O O O Hf O O O Hf O O Hf Hf O Hf O O Hf O Hf Hf O Hf O O O O O O Hf Hf O Ge O Ge O O Ge O O O Ge O O O Ge O O Ge O O Ge O O Ge", "tags": "110111110011111110000100100001110110001000001000001010101010001011100111111222121221212111212211212222212221112112122112121111122212212211122211111111111111111111111111", "positions_angstrom": [[9.846, 2.125, 11.48], [4.551, 5.474, 12.738], [5.498, 1.942, 7.745], [5.929, 7.616, 11.657], [5.707, 5.438, 16.226], [3.851, 7.469, 9.946], [2.476, 6.802, 9.452], [2.093, 3.996, 14.001], [8.62, 5.064, 6.646], [3.021, 6.167, 7.952], [3.815, 10.268, 13.895], [6.979, 5.021, 11.642], [5.016, 8.405, 10.557], [5.772, 4.386, 12.509], [5.208, 3.176, 11.576], [9.879, 5.477, 16.913], [7.872, 6.948, 13.42], [2.45, 4.68, 5.742], [6.457, 4.384, 7.974], [3.416, 8.642, 6.206], [3.221, 0.674, 7.385], [8.192, 5.52, 9.293], [1.993, 8.897, 7.002], [6.089, 3.212, 6.923], [9.007, 5.708, 15.556], [8.752, 9.887, 7.268], [2.376, 6.126, 6.437], [6.188, 8.374, 7.757], [5.011, 3.895, 5.92], [3.83, 1.696, 9.879], [3.754, 2.592, 11.222], [3.239, 9.556, 12.556], [9.232, 0.253, 5.968], [8.355, 4.817, 10.79], [4.026, 6.744, 13.588], [0.744, 7.982, 7.529], [3.233, 3.182, 7.738], [9.786, 8.64, 7.44], [1.158, 7.687, 9.051], [7.53, 5.58, 7.761], [8.826, 3.444, 6.547], [0.48, 1.343, 7.585], [0.002, 1.269, 6.026], [3.533, 9.895, 5.176], [2.598, 3.768, 11.205], [3.462, 3.5, 6.139], [7.404, 2.807, 6.075], [4.726, 8.61, 7.14], [8.807, 0.345, 8.587], [3.287, 2.171, 5.232], [7.581, 3.156, 16.46], [3.953, 1.818, 8.287], [0.379, 2.889, 12.461], [2.821, 0.724, 5.779], [3.038, 1.93, 12.565], [9.991, 2.781, 5.619], [4.319, 9.667, 11.307], [9.069, 2.975, 8.089], [6.601, 7.897, 13.087], [6.768, 6.92, 7.339], [9.789, 1.638, 8.646], [0.836, 6.633, 6.599], [1.941, 3.176, 12.614], [7.237, 9.408, 7.093], [9.564, 0.678, 12.189], [0.03, 1.805, 10.047], [8.661, 3.19, 11.056], [3.229, 7.18, 5.525], [1.272, 0.677, 5.265], [9.631, 5.579, 11.405], [6.2, 3.81, 13.96], [6.048, 8.702, 9.339], [1.567, 4.012, 19.04], [9.487, 5.416, 20.223], [9.076, 1.948, 20.209], [10.134, 5.418, 23.775], [2.077, 5.424, 23.814], [7.645, 3.676, 22.006], [2.605, 2.136, 18.226], [0.929, 0.169, 23.395], [6.233, 2.013, 19.065], [10.171, 3.668, 21.817], [2.078, 8.918, 23.814], [0.581, 6.378, 13.56], [4.879, 5.43, 23.756], [10.132, 0.19, 19.603], [3.509, 8.923, 22.28], [10.152, 3.58, 19.59], [2.796, 5.415, 18.384], [3.757, 8.848, 20.033], [4.88, 1.93, 23.758], [0.962, 9.152, 19.773], [10.171, 7.17, 21.818], [4.92, 7.175, 21.797], [8.468, 0.038, 18.386], [3.375, 0.244, 18.414], [8.762, 5.426, 22.302], [9.152, 9.148, 13.938], [8.762, 1.926, 22.302], [0.929, 7.171, 23.396], [7.647, 7.178, 22.006], [6.17, 0.178, 23.389], [4.879, 8.927, 23.754], [2.468, 8.881, 18.344], [0.931, 3.67, 23.397], [2.391, 0.17, 21.996], [4.919, 3.673, 21.801], [6.379, 0.318, 15.525], [10.318, 8.331, 11.8], [3.73, 5.505, 20.146], [6.172, 3.677, 23.389], [6.041, 10.198, 18.045], [6.276, 9.012, 20.252], [7.319, 5.428, 23.819], [4.082, 8.998, 16.459], [2.394, 3.673, 21.999], [10.134, 8.926, 23.774], [5.541, 7.437, 16.444], [3.983, 3.761, 18.115], [2.081, 1.919, 23.814], [7.453, 8.256, 15.695], [6.172, 7.178, 23.386], [6.279, 5.336, 19.738], [1.627, 6.998, 18.751], [5.343, 7.086, 19.754], [4.188, 0.403, 15.68], [3.802, 1.998, 20.145], [3.51, 1.923, 22.282], [7.322, 1.929, 23.824], [7.643, 0.179, 22.008], [5.256, 3.649, 19.709], [7.319, 8.929, 23.82], [3.51, 5.425, 22.282], [4.945, 0.196, 19.687], [2.391, 7.173, 21.995], [8.761, 8.929, 22.3], [8.889, 8.74, 20.015], [0.792, 1.658, 18.984], [1.041, 5.372, 16.381], [4.918, 0.176, 21.801], [10.139, 1.92, 23.77], [10.17, 0.166, 21.815], [10.304, 7.234, 19.669], [7.124, 1.366, 17.176], [3.156, 6.31, 14.905], [0.125, 9.831, 12.788], [5.394, 7.43, 14.229], [1.587, 5.513, 14.694], [6.729, 9.488, 13.291], [0.86, 10.291, 14.401], [10.464, 9.754, 15.801], [1.781, 10.005, 12.046], [9.616, 6.713, 17.92], [8.875, 0.24, 15.884], [7.676, 9.873, 14.763], [2.699, 1.586, 16.356], [3.208, 7.898, 12.825], [0.885, 9.828, 17.313], [6.114, 3.782, 15.721], [5.252, 2.287, 16.273], [9.666, 4.111, 17.743], [8.895, 7.356, 14.845], [4.176, 6.998, 18.021], [6.731, 7.638, 18.166], [7.397, 9.161, 18.881], [10.297, 7.981, 15.76], [1.807, 6.198, 10.842], [0.394, 6.698, 11.785]]}, "structure_after_r2SCAN": {"cell_angstrom": [10.5, 10.5, 29.0], "elements": "Si O O O O O Si O O O O O Si Si O Si O O O Si O O O Si O Si Si Si O O Si Si O Si Si Si O O O Si Si O Si O O Si O O O O O Si O Si O O O O Si O Si O Si O O O O O O O O O O O O O O O Hf Hf O O O O O Hf Hf Hf Hf O O O O O O O Hf O Hf Hf O Hf O Hf Hf O O O O O Hf O O O O O O Hf O O O Hf O O Hf Hf O Hf O O Hf O Hf Hf O Hf O O O O O O Hf Hf O Ge O Ge O O Ge O O O Ge O O O Ge O O Ge O O Ge O O Ge", "tags": "110111110011111110000100100001110110001000001000001010101010001011100111111222121221212111212211212222212221112112122112121111122212212211122211111111111111111111111111", "positions_angstrom": [[9.901, 2.224, 11.461], [4.619, 5.577, 12.643], [5.498, 1.942, 7.745], [5.969, 7.621, 11.545], [5.922, 5.555, 15.995], [3.88, 7.557, 9.874], [2.519, 6.831, 9.426], [2.178, 4.294, 13.75], [8.62, 5.064, 6.646], [3.021, 6.167, 7.952], [3.984, 10.393, 13.76], [7.055, 5.138, 11.577], [5.062, 8.462, 10.488], [5.82, 4.484, 12.37], [5.252, 3.329, 11.381], [10.073, 5.571, 16.716], [8.039, 7.03, 13.251], [2.45, 4.68, 5.742], [6.457, 4.384, 7.974], [3.416, 8.642, 6.206], [3.221, 0.674, 7.385], [8.236, 5.566, 9.255], [1.993, 8.897, 7.002], [6.089, 3.212, 6.923], [9.165, 5.867, 15.396], [8.752, 9.887, 7.268], [2.376, 6.126, 6.437], [6.188, 8.374, 7.757], [5.011, 3.895, 5.92], [3.856, 1.674, 9.873], [3.807, 2.681, 11.129], [3.36, 9.69, 12.447], [9.232, 0.253, 5.968], [8.431, 4.903, 10.749], [4.157, 6.89, 13.459], [0.744, 7.982, 7.529], [3.233, 3.182, 7.738], [9.786, 8.64, 7.44], [1.161, 7.665, 9.048], [7.53, 5.58, 7.761], [8.826, 3.444, 6.547], [0.48, 1.343, 7.585], [0.002, 1.269, 6.026], [3.533, 9.895, 5.176], [2.608, 3.8, 10.998], [3.462, 3.5, 6.139], [7.404, 2.807, 6.075], [4.726, 8.61, 7.14], [8.807, 0.345, 8.587], [3.287, 2.171, 5.232], [7.82, 3.288, 16.165], [3.953, 1.818, 8.287], [0.458, 2.989, 12.408], [2.821, 0.724, 5.779], [3.157, 2.135, 12.552], [9.991, 2.781, 5.619], [4.438, 9.766, 11.207], [9.069, 2.975, 8.089], [6.768, 7.956, 12.893], [6.768, 6.92, 7.339], [9.789, 1.638, 8.646], [0.836, 6.633, 6.599], [2.01, 3.331, 12.472], [7.237, 9.408, 7.093], [9.639, 0.792, 12.198], [0.045, 1.843, 10.032], [8.721, 3.291, 11.058], [3.229, 7.18, 5.525], [1.272, 0.677, 5.265], [9.726, 5.678, 11.318], [6.242, 3.825, 13.784], [6.114, 8.759, 9.311], [1.97, 4.185, 18.68], [9.968, 5.528, 19.967], [9.526, 2.037, 19.902], [10.625, 5.538, 23.475], [2.568, 5.544, 23.514], [8.136, 3.796, 21.706], [3.029, 2.313, 17.955], [1.42, 0.288, 23.095], [6.663, 2.093, 18.798], [10.662, 3.788, 21.517], [2.569, 9.037, 23.514], [0.581, 6.665, 13.463], [5.369, 5.55, 23.456], [10.614, 0.284, 19.225], [4.0, 9.043, 21.98], [10.588, 3.675, 19.315], [3.249, 5.567, 18.114], [4.209, 9.007, 19.732], [5.371, 2.049, 23.458], [1.448, 9.264, 19.552], [10.662, 7.29, 21.518], [5.41, 7.295, 21.497], [8.87, 0.172, 18.086], [3.859, 0.412, 18.036], [9.253, 5.546, 22.002], [9.356, 9.192, 13.692], [9.252, 2.046, 22.002], [1.42, 7.29, 23.096], [8.138, 7.298, 21.706], [6.66, 0.298, 23.089], [5.369, 9.047, 23.454], [2.932, 9.016, 18.121], [1.421, 3.789, 23.096], [2.882, 0.29, 21.696], [5.409, 3.793, 21.501], [6.62, 0.5, 15.164], [10.487, 8.514, 11.543], [4.171, 5.632, 19.868], [6.662, 3.797, 23.089], [6.455, 10.275, 17.698], [6.742, 9.164, 19.95], [7.809, 5.548, 23.519], [4.33, 9.084, 16.258], [2.884, 3.793, 21.699], [10.625, 9.046, 23.474], [5.863, 7.573, 16.204], [4.426, 3.923, 17.847], [2.571, 2.039, 23.514], [7.668, 8.431, 15.433], [6.662, 7.297, 23.086], [6.734, 5.441, 19.445], [2.03, 7.148, 18.366], [5.836, 7.199, 19.478], [4.431, 0.545, 15.526], [4.258, 2.125, 19.849], [4.001, 2.042, 21.982], [7.812, 2.049, 23.524], [8.134, 0.299, 21.708], [5.716, 3.756, 19.413], [7.809, 9.049, 23.52], [4.0, 5.545, 21.982], [5.425, 0.349, 19.366], [2.881, 7.293, 21.695], [9.252, 9.048, 22.0], [9.352, 8.867, 19.697], [1.292, 1.826, 18.826], [1.18, 5.498, 16.152], [5.408, 0.296, 21.501], [10.629, 2.039, 23.47], [10.66, 0.286, 21.515], [10.751, 7.351, 19.38], [7.508, 1.443, 16.818], [3.267, 6.498, 14.778], [0.277, 9.951, 12.646], [5.556, 7.558, 14.06], [1.678, 5.762, 14.504], [6.936, 9.551, 12.99], [1.046, 10.396, 14.257], [10.674, 9.938, 15.69], [1.922, 10.175, 11.913], [9.898, 6.802, 17.74], [9.074, 0.41, 15.585], [7.887, 9.997, 14.434], [2.932, 1.769, 16.097], [3.31, 8.036, 12.719], [1.058, 10.082, 17.228], [6.299, 3.881, 15.532], [5.512, 2.354, 16.14], [9.91, 4.182, 17.528], [9.15, 7.489, 14.624], [4.605, 7.151, 17.818], [7.16, 7.74, 17.887], [7.848, 9.27, 18.56], [10.437, 8.19, 15.68], [1.907, 6.25, 10.853], [0.446, 6.858, 11.64]]}, "run_times": ["melt and quench of 2 cells with the learned potential PET-MAD, 64 runs (168 atoms): 2,081 to 5,471 s each on 4 vCPUs (AMD EPYC, Intel Xeon).", "r²SCAN relaxation, 127 runs (168 atoms): 105 to 749 s each on 16 vCPUs (AMD EPYC, Intel Xeon).", "HSE06 single point, 4 runs (168 atoms): 431 to 1,491 s each on 16 vCPUs (AMD EPYC, Intel Xeon)."]}